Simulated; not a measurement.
{"formula": "In2P2O7", "space_group": "P2_1/c", "property": "Seebeck coefficient against doping and temperature", "of": {"carriers": "electrons"}, "method": {"name": "Boltzmann equation at a constant relaxation time, on HSE06's bands with spin–orbit coupling, as our own script fitted them to its levels and r²SCAN's", "program": "The DFT code and BoltzTraP2 26.3.1", "known_error": "In our only tests with gaps over 1 eV in r²SCAN, on three oxides and TiCoSb, whose gaps reach 2.2 eV, it fell short of all 14 measured coefficients, typically by a third. Our checks add no k-points between the lines that a note describes, so a value can occasionally be off by several times what they show, above all where many bands cross near an edge, as in a supercell."}, "notes": ["Each mass is that of one parabolic band with as many electrons and the same conductivity or Seebeck coefficient.", "The values without an axis are for grains of all orientations side by side. In so low a symmetry the axes are the conductivity's principal ones, which are found anew at each doping and temperature.", "While one sign of carrier conducts, the coefficient depends on how the relaxation time changes with energy, and not on its length. The second set of values has scattering in proportion to the density of states, which in doped crystals missed measurements by more, nearly always falling short, and sometimes had the wrong sign.", "The highest power factor is sought among the dopings of 10¹⁷ to 10²¹ per cm³ that give the coefficient the carriers' own sign, and leave the Fermi level within 0.5 eV of the gap.", "Doping only moves the Fermi level in the static crystal's bands, which is crude at 10²¹ per cm³. Phonon drag and polarons are left out, and whether the crystal can be so doped or so heated isn't calculated.", "The remaining notes are on the crystal's structure and ground state.", "The gap in r²SCAN is typically 20 to 30% too narrow, by our tests."], "structure": {"cell": {"a": 7.539, "b": 10.484, "c": 8.503, "beta": 106.08}, "sites": [["In", "4e", 0.1678, 0.1802, 0.0634], ["In", "4e", 0.2385, 0.5996, 0.2594], ["P", "4e", 0.1324, 0.5973, 0.8265], ["P", "4e", 0.4378, 0.6372, 0.6902], ["O", "4e", 0.0113, 0.0055, 0.221], ["O", "4e", 0.0743, 0.729, 0.7517], ["O", "4e", 0.1357, 0.5911, 0.0028], ["O", "4e", 0.3144, 0.6069, 0.5213], ["O", "4e", 0.3387, 0.5704, 0.8158], ["O", "4e", 0.3711, 0.0788, 0.77], ["O", "4e", 0.4553, 0.7211, 0.2322]], "relaxed_in": "r²SCAN", "starting_structure": "a measured one from the Crystallography Open Database"}, "values": {"net_doping_per_cm3": [1e+18, 1e+19, 1e+20, 1e+21], "seebeck_coefficient_microvolt_per_K": {"300 K": [-554, -357, -173, -55], "600 K": [-652, -454, -261, -91], "900 K": [-700, -502, -305, -118]}, "seebeck_coefficient_with_scattering_by_density_of_states_microvolt_per_K": {"300 K": [-502, -305, -122, -11], "600 K": [-587, -389, -195, -37], "900 K": [-640, -442, -246, -70]}, "seebeck_coefficient_by_axis_microvolt_per_K": {"best conducting": {"300 K": [-554, -357, -171, -68], "600 K": [-659, -461, -269, -104], "900 K": [-712, -514, -317, -131]}, "second": {"300 K": [-562, -365, -178, -27], "600 K": [-638, -440, -243, -61], "900 K": [-676, -478, -280, null]}, "third": {"300 K": [null, null, null, null], "600 K": [null, null, null, null], "900 K": [null, null, null, null]}}, "conductivity_over_relaxation_time_1e18_per_ohm_m_s": {"300 K": [0.025, 0.25, 2.3, 17], "600 K": [0.02, 0.2, 1.9, 14], "900 K": [0.015, 0.15, 1.5, 12]}, "conductivity_over_relaxation_time_by_axis_1e18_per_ohm_m_s": {"best conducting": {"300 K": [0.03, 0.3, 2.8, 22], "600 K": [0.024, 0.24, 2.3, 19], "900 K": [0.019, 0.19, 1.9, 16]}, "second": {"300 K": [0.026, 0.26, 2.5, 15], "600 K": [0.021, 0.21, 2.0, 12], "900 K": [0.015, 0.15, 1.4, 9.5]}, "third": {"300 K": [null, null, null, null], "600 K": [null, null, null, null], "900 K": [null, null, null, null]}}, "fermi_level_above_the_conduction_band_bottom_eV": {"300 K": [-0.1, -0.04, 0.03, 0.17], "600 K": [-0.27, -0.15, -0.02, 0.15], "900 K": [-0.46, -0.28, -0.1, 0.12]}, "conductivity_mass_in_electron_masses": {"300 K": [1.1, 1.1, 1.2, 1.7], "600 K": [1.4, 1.4, 1.5, 2.0], "900 K": [1.8, 1.8, 1.9, 2.4]}, "seebeck_mass_in_electron_masses": {"300 K": [1.6, 1.6, 1.6, 1.9], "600 K": [1.7, 1.7, 1.7, 1.6], "900 K": [1.6, 1.6, 1.6, 1.5]}, "highest_power_factor_over_relaxation_time_1e10_W_per_m_K2_s": {"300 K": 7.4, "600 K": 16, "900 K": 20}, "doping_at_that_power_factor_per_cm3": {"300 K": 3e+20, "600 K": 4e+20, "900 K": 4e+20}, "seebeck_coefficient_at_that_power_factor_microvolt_per_K": {"300 K": -107, "600 K": -164, "900 K": -182}, "gap_of_these_bands_eV": 4.83}, "ground_state": {"method": "r²SCAN", "program": "dft", "energy_above_hull_meV_per_atom": 40, "magnetic_order": "none"}, "notes_on_the_results": {"notes": ["The bands are r²SCAN's, corrected by a fit to HSE06's own levels at 34 k-points. Near the edges the fit misses a point that is left out of it by about 4 meV, on average.", "The bands have a gap of 4.83 eV, against a gap of 4.15 eV in r²SCAN with spin–orbit coupling.", "Within 0.3 eV of their bottom, the conduction bands have minima at a point near k = (0.5, 0.33, 0) (2 valleys) and at Γ (one valley, 0.12 eV higher). Here k is in the reciprocal axes of the conventional cell. Valleys with a barrier of under 15 meV between them count as one. Where two bands cross, the interpolation can make the crossing look like a valley.", "The sums count the calculated bands' states within 1.2 eV of the band edges, with BoltzTraP2's limit on the Fermi function's argument (fd._FD_XMAX) set to 60. For the second set, our script finds the mean squared velocity at each energy in bins of 0.005 meV, on up to eight randomly shifted k-meshes.", "BoltzTraP2 interpolated the bands from 385 k-points that symmetry leaves distinct, and misses further points near the edges by about 2 meV. The crystal's lattice planes lie up to 10.5 Å apart, so each k-point near a band edge was put on a line of 12 across the zone, at right angles to those planes. As a check, the sums were repeated with lines of half as many, and with a Fourier series that is smoother from one line to the next, each time with other random shifts. That changes the given tables of Seebeck coefficients and conductivities by 3% or less, with a coefficient's size taken as at least 86 μV/K and at most 500. Any that it changes by over 5%, or doesn't give, is null, as is an axis's coefficient wherever its conductivity is. So is any mass or power factor that rests on one, or itself changes by over 10%, or whose best doping isn't settled."]}, "run_times": {"this_property": ["r²SCAN+SOC single point with band energies, 7 runs (44 atoms, 20 k-points): from 43 s (bands at 7 k-points) to 2.1 min (bands at 42 k-points) on 16 vCPUs, summing to 9.5 min.", "Gaussian-process model of a hybrid's correction to the bands, 3 runs: 1 s each on 4 vCPUs (AMD EPYC), summing to 3 s.", "HSE06+SOC single point with band energies, 5 runs (44 atoms, 6 k-points, bands at 6 k-points, light settings): 3.1 to 5.1 min each on 32 vCPUs (Intel Xeon), summing to 20 min.", "r²SCAN+SOC single point with band energies, 5 runs (44 atoms, 20 k-points): from 3.4 min (bands at 50 k-points) to 5.1 min (bands at 51 k-points) on 16 vCPUs (Intel Xeon), summing to 21 min.", "BoltzTraP2, band interpolation and Boltzmann transport, 3 runs (44 atoms, 11 bands): from 13 s (265 irreducible k-points) to 15 s (385 irreducible k-points) on 4 vCPUs (AMD EPYC), summing to 41 s.", "BoltzTraP2, band interpolation and search for valleys (44 atoms, 11 bands, 138 irreducible k-points): 2 s on 4 vCPUs (AMD EPYC).", "Together these used 19 vCPU-hours."]}}